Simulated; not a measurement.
{"formula": "Ni2Ta9S6", "space_group": "P-62m", "property": "dilute substitutional solute", "of": {"solute": "F", "on_the_site_of": "S"}, "method": {"name": "r²SCAN supercell, relaxed in a fixed cell and corrected for its strain", "program": "dft", "known_error": "In pure non-magnetic metals, plain r²SCAN missed 22 measured heats of solution by 0.13 eV on average and up to 0.5, 32 changes of volume by 0.6 Å³ and up to 3.8, with transition metals' the worst, and 18 bindings with a vacancy by 0.07 eV and up to 0.2, and all three heats at saturation were 0.3 to 0.7 eV too high; no compound was checked."}, "notes": ["One atom of F took the place of one of S in a supercell of 51 atoms that repeats every 10.1 Å, and the atoms were relaxed in the fixed cell. Each of two unlike sites was calculated.", "An element's sites are numbered in the order in which the structure lists them.", "The values leave out spin–orbit coupling."], "values": {"replaces": "S", "site": ["S", "3g", 0.2712, 0, 0.5], "heat_of_solution_from_its_element_eV": -2.5, "chemical_potential_of_the_replaced_atom_for_that_heat_from_its_element_eV": -2.06, "heat_of_solution_at_saturation_eV": 1.65, "change_of_volume_Å3_per_solute_atom": -4.3}, "structure": {"cell": {"a": 10.145, "c": 3.387}, "sites": [["Ni", "2c", "1/3", "2/3", 0], ["Ta", "3f", 0.4538, 0, 0], ["Ta", "6k", 0.199, 0.737, 0.5], ["S", "3f", 0.7037, 0, 0], ["S", "3g", 0.2712, 0, 0.5]], "relaxed_in": "r²SCAN", "starting_structure": "a calculated one from the Materials Project"}, "ground_state": {"method": "r²SCAN", "program": "dft", "energy_above_hull_meV_per_atom": 0, "magnetic_order": "none"}, "notes_on_the_results": {"notes": ["Its heat of solution on S2 is −2.50 eV, counted from F₂ molecules, so dissolving it gives off heat. That is for the growth of the host that favours the solute most, with a chemical potential, counted from the element at 0 K, of −2.06 eV for S, in equilibrium with solid Ta₃S₂ from the Materials Project and solid Ta₂Ni from the Materials Project. The heat would be −2.46 eV on S1. At saturation the heat on S2 is 1.65 eV, with chemical potentials, counted from the elements at 0 K, of −4.14 eV for F and −2.06 eV for S, in equilibrium with solid Ta₃S₂ from the Materials Project, solid TaF₅ from the Materials Project and solid Ta₂Ni from the Materials Project. The higher the heat at saturation, the less dissolves there. The other elements' sites weren't calculated, and may be cheaper.", "With the F on S2, relaxing moves the nearest atoms: 4 Ta by under 0.01 Å on average. The F ends 0.20 Å off the site, and as nearest neighbours has 4 Ta at 2.32 to 2.39 Å. By the cell's stress and the host's bulk modulus, each atom of F would shrink the crystal by 4.3 Å³, or 24% of a mean atom's volume. This state has no moments, and no run started with one on the solute.", "On S1 the F would change the volume by −1.5 Å³, and has 5 Ta at 2.28 to 2.84 Å.", "No site between the atoms was calculated. Each cell was relaxed again after the F had been pushed 0.3 Å off its place, so that no symmetry could hold it. That lowered the cell's energy by 0.03 eV for the lone F on S1, and the results above are for that form. A lower form may still have been missed. Zero-point motion and the entropy of vibrations are left out."]}, "run_times": {"this_property": ["Choice of a supercell: 3 s on 16 vCPUs (AMD EPYC).", "r²SCAN single point, 9 runs: from 21 s (17 atoms, 648 k-points) to 5.4 min (51 atoms, 6×6×6 k-mesh) on 16 vCPUs (AMD EPYC), summing to 15 min.", "r²SCAN relaxation in a fixed cell, 7 runs (51 atoms, 3×3×3 k-mesh): from 40 s (5 steps) to 99 s (8 steps) on 16 vCPUs (AMD EPYC), summing to 7.1 min.", "Together these used 5.9 vCPU-hours.", "Its runs, timed or not, include those on the perfect crystal, but not any shared ones behind its elements' energies and its competing phases."]}}